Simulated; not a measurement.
{"formula": "ScPdSi", "space_group": "Pnma", "property": "surface energy and work function", "of": {"face": "(1 0 0)", "termination": "Sc, with Pd at 1.07 Å beneath it as cut"}, "method": {"name": "r²SCAN on a slab", "program": "dft", "known_error": "In our r²SCAN tests, work functions were 0.2 eV too low on average and up to 0.7 (37 faces of 16 crystals), and five elements' mean surface energies within 21% of measurement; compounds' are untested."}, "notes": ["The surface stress is rough: in our test on one face of a metal, it went from 0.8 to 1.9 N/m with the mesh and the thickness.", "The cut parts a slightly buckled plane of atoms, and a face that ends in the whole plane can have very different values.", "The cut breaks 19.9 Sc–Pd (2.92 to 2.97 Å), 13.3 Sc–Sc (3.39 to 3.53 Å), 13.3 Sc–Si (2.87 Å) and 6.6 Pd–Si (2.56 Å) bonds per nm², for the two new faces together.", "The slab is bare and stoichiometric. A learned potential (PET-OMat) chose its cut and starting positions, from which r²SCAN relaxed it. A reconstruction may have been missed, and no other thickness was tried."], "structure": {"cell": {"a": 6.574, "b": 4.071, "c": 7.412}, "sites": [["Sc", "4c", 0.0085, 0.25, 0.1941], ["Pd", "4c", 0.1711, 0.25, 0.573], ["Si", "4c", 0.283, 0.25, 0.893]], "relaxed_in": "r²SCAN", "starting_structure": "a calculated one from the Materials Project", "slab": {"atoms": 24, "thickness_A": 13.1, "surface_cell": {"a": 4.07, "b": 7.41, "gamma": 90.0}}}, "values": {"surface_energy_J_per_m2": 1.73, "work_function_eV": 2.74, "tensile_surface_stress_averaged_over_directions_N_per_m": 0.2, "outer_atoms_move_out_from_slab_middle_A": {"Sc": -0.28}}, "ground_state": {"method": "r²SCAN", "program": "dft", "energy_above_hull_meV_per_atom": 0, "magnetic_order": "none"}, "run_times": {"this_property": ["The learned potential PET-OMat, first guess at the structure, which DFT may not use (12 atoms): 10 s on 4 vCPUs (Intel Xeon).", "The learned potential PET-OMat, screening and relaxations of candidate slabs, 3 runs (at most 112 atoms): from 30 s (1 face) to 2.4 min (13 faces) on 16 vCPUs (Intel Xeon), summing to 3.5 min.", "r²SCAN relaxation in a fixed cell, 4 runs (cell with vacuum, 6 steps): from 25 s (24 atoms, 45 k-points) to 58 s (36 atoms, 36 k-points) on 16 vCPUs (AMD EPYC), summing to 2.8 min.", "r²SCAN single point, 7 runs: from 16 s (12 atoms, 1,134 k-points) to 44 s (24 atoms, 126 k-points, cell with vacuum) on 16 vCPUs (AMD EPYC), summing to 3.4 min.", "Together these used 2.6 vCPU-hours.", "These runs were for 4 cuts of its faces together."]}}